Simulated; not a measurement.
{"formula": "Na2Mn2SnS6", "space_group": "C2/m", "property": "orbital make-up of the electronic states", "method": {"name": "r²SCAN, with Löwdin's projections of the states", "program": "our DFT code", "known_error": "In our tests on 61 crystals, our DFT code and VASP agreed within 0.05 eV on a centre and 1 point on a share nine times in ten, but another choice of orbitals often changes a share by 10 to 60% of itself, and typically moves a centre by 0.1 eV, or by 0.3 for an early metal's d and 0.7 for a metal's p."}, "notes": ["Our DFT code projects the states on free atoms' orbitals, made orthogonal by Löwdin's method, and our own script averages over energy, so counts and shares are approximate.", "A shell's centre is the mean energy of the middle 80% of its filled states, over all its element's atoms, and its marks are the means around their 10% and 90% points. Its count includes its share of the bonds, so a formally empty shell has one too.", "Energies are from the valence-band top, and states are counted down to −12 eV, or −17 for Sn 5s, Sn 5p and S 3p. A shell may have gaps between its marks, so its centre is a mean and needn't be a level. Weight in a distant band can pull a mark far out, and the centre too.", "The shares of the highest filled and the lowest empty state are means over any states that are degenerate with them. Those within 0.3 eV can differ, since a flatter band nearby can outweigh that state.", "The rest of the states lies in shells that aren't named, such as most elements' outer s, or in no orbital, as between the atoms. Most metals' empty p shells aren't projected on, so their neighbours' counts and shares take in part of that weight.", "These states are calculated without spin–orbit coupling, which would split Sn 5p.", "The remaining notes are on the crystal's structure and ground state.", "r²SCAN can choose the wrong magnetic order, or give one to a crystal that really has none."], "caution": "The crystal's structure or ground state is in some doubt; see the notes after the results.", "structure": {"cell": {"a": 6.578, "b": 10.52, "c": 7.125, "beta": 108.86}, "sites": [["Na", "4g", 0, 0.1719, 0], ["Mn", "4h", 0, 0.3347, 0.5], ["Sn", "2c", 0, 0, 0.5], ["S", "4i", 0.2828, 0, 0.3049], ["S", "8j", 0.2127, 0.1767, 0.7089]], "relaxed_in": "r²SCAN", "starting_structure": "a calculated one from the Alexandria database"}, "values": {"filled_shells": {"Mn 3d": {"electrons_per_atom": 5.2, "centre_eV": -2.95, "lower_mark_eV": -4.3, "upper_mark_eV": -1.1}, "Sn 5s": {"electrons_per_atom": 1.2, "centre_eV": -8.27, "lower_mark_eV": -13.6, "upper_mark_eV": -5.4}, "Sn 5p": {"electrons_per_atom": 2.0, "centre_eV": null, "lower_mark_eV": null, "upper_mark_eV": -2.3}, "S 3p": {"electrons_per_atom": 4.8, "centre_eV": -2.49, "lower_mark_eV": -4.7, "upper_mark_eV": -0.8}}, "shares_within_0.3_eV_of_the_valence_band_top_percent": {"S 3p": 66, "Mn 3d": 29, "the rest": 4}, "shares_within_0.3_eV_of_the_conduction_band_bottom_percent": {"S 3p": 56, "Mn 3d": 36, "Sn 5p": 1, "Sn 5s": 1, "the rest": 6}, "shares_of_the_highest_filled_state_percent": {"S 3p": 67, "Mn 3d": 29, "the rest": 4}, "shares_of_the_lowest_empty_state_percent": {"S 3p": 53, "Mn 3d": 37, "Sn 5s": 2, "Sn 5p": 1, "the rest": 7}}, "ground_state": {"method": "r²SCAN", "program": "our DFT code", "energy_above_hull_meV_per_atom": 12, "magnetic_order": "antiferromagnetic"}, "notes_on_the_results": {"notes": ["Part of Sn 5p lies far down, among the s bands, which pull its lower mark down to −12.7 eV, and can pull its centre too, which comes out at −6.59 eV, so neither is given as a value.", "The remaining notes are on the crystal's structure and ground state.", "Without a U, the gap in r²SCAN of a compound with moments on an open d shell can be several times too narrow."]}, "run_times": {"this_property": ["Our DFT code, r²SCAN single point with density of states (22 atoms, 75 k-points, 500-point k-mesh for the density of states, spin-polarised): 37 s on 16 vCPUs (AMD EPYC)."]}}